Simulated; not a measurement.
{"formula": "KMgF3", "space_group": "Pm-3m", "property": "the optical frequencies, with the atoms that move in each", "method": {"name": "lattice dynamics at Γ, starting from the crystal as relaxed in LDA", "program": "our DFT code", "run_in": "LDA", "as_run": ["Our DFT code calculated the vibrations at Γ by perturbation theory in LDA, for the relaxed crystal."], "in_general": "The harmonic frequencies at the zone centre of the primitive cell are calculated in the ground state's own method and magnetic order, for a metal or an insulator. They leave out the longitudinal shift, anharmonicity and the rest of the zone, so they can't show that a crystal is stable. Against 15 or more crystals' measurements, r²SCAN's and HSE06's highest frequency was typically 2 or 3% off, more if soft. Our DFT code gives the force constants, or VASP the forces on displaced atoms, from which our own scripts take them. The scripts impose the crystal's symmetry and the acoustic sum rule, and find the modes."}, "notes": ["Our DFT code calculated the vibrations at Γ by perturbation theory in LDA, for the relaxed crystal."], "structure": {"cell": {"a": 3.908}, "sites": [["K", "1a", 0, 0, 0], ["Mg", "1b", 0.5, 0.5, 0.5], ["F", "3c", 0, 0.5, 0.5]], "relaxed_in": "LDA", "starting_structure": "a measured one from the Crystallography Open Database"}, "values": {"lowest_optical_vibration_at_Γ_in_cm⁻¹": 156, "highest_vibration_at_Γ_without_the_longitudinal_shift_in_cm⁻¹": 513}, "notes_on_the_results": {"notes": ["Optical vibrations at Γ in cm⁻¹, each with the element that has the largest share of its kinetic energy: 156 (×3, 67% K), 186 (×3, 100% F), 286 (×3, 58% F), 513 (×3, 67% F). In a polar crystal these are the transverse frequencies.", "Each element's frequency in cm⁻¹, if one of its atoms moved in every primitive cell, all in step, with the other atoms held, as a root mean square over sites and directions: K 130, Mg 349 and F 297. That leaves out the forces between an atom and its own copies, the nearest 3.9 Å away, so an atom that moved alone could be far faster. The root mean square of all the frequencies at Γ, with the three acoustic ones as zero, is 284 cm⁻¹."]}, "run_times": {"this_calculation": ["Our DFT code, LDA DFPT Γ-point phonons with their ground state (5 atoms, 128 k-points): 4 s on 4 vCPUs (AMD EPYC)."]}}